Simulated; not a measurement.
{"formula": "SrCaSn2Te4", "space_group": "P2/m", "property": "lattice thermal conductivity", "of": {"temperature_K": 600}, "method": {"name": "the phonons' Boltzmann equation with three-phonon, four-phonon and isotope scattering, and wave-like tunnelling between branches, on forces from r²SCAN+rVV10", "program": "The DFT code, phono3py 4.13 and FourPhonon 1.3, with our own scripts for the force constants", "known_error": "In our tests near 300 K, some in PBEsol, crystals that were too anharmonic for this method or had imaginary modes came out at 0.3 to 4 times the measured value."}, "notes": ["Sr and Ca are ordered here on sites with like surroundings, over which a real sample may mix them at random. The conductivity is the ordered model's. Scattering by disorder is left out, so the disordered alloy's may be several times lower, above all where it mixes unlike masses.", "An element's sites are numbered in the order in which the structure lists them.", "Wavevectors q are in the reciprocal axes of the conventional cell.", "The values leave out spin–orbit coupling.", "The remaining notes are on the crystal's structure and ground state.", "The gap in r²SCAN+rVV10 is typically 20 to 30% too narrow, by our tests.", "With spin–orbit coupling a gap in r²SCAN+rVV10 is usually too narrow, so it needn't be nearer the real one than the gap without."], "caution": "Some of these results are doubtful; see the notes after them.", "values": {"conductivity_W_per_m_K": null}, "structure": {"cell": {"a": 7.88, "b": 4.547, "c": 7.949, "beta": 109.26}, "sites": [["Sr", "1a", 0, 0, 0], ["Ca", "1e", 0.5, 0.5, 0], ["Sn", "1f", 0, 0.5, 0.5], ["Sn", "1g", 0.5, 0, 0.5], ["Te", "2m", 0.2555, 0, 0.7471], ["Te", "2n", 0.259, 0.5, 0.2567]], "relaxed_in": "r²SCAN+rVV10", "starting_structure": "a calculated one from the Alexandria database"}, "ground_state": {"method": "r²SCAN+rVV10", "program": "dft", "energy_above_hull_meV_per_atom": 61, "magnetic_order": "none"}, "notes_on_the_results": {"notes": ["The conductivity isn't settled, since in displacements as large as thermal motion's at 600 K the cubic forces are 32.8% of the harmonic ones, and we trust force constants of the lattice at rest only up to 30%. The fitted force constants give no imaginary phonon.", "Its phonons' widths are on average 13.3% of their frequencies, where we trust this perturbation theory only up to 8%. Without four-phonon scattering, whose calculated rates are unsure once they are so high, the mean width would be 6.5%. The solution itself came to 0.78 W/(m K), as a mean over directions. That and the figures below may be far off, and count as no values. In our tests, crystals that were too anharmonic mostly came out at 0.4 to 0.9 times their measured conductivities, but CuI at 4 times. The force constants were fitted to the forces in 178 randomly displaced supercells, with Born charges found by perturbation theory with r²SCAN.", "By direction, the solution came to 0.78 W/(m K) along a, 0.80 along b and 0.76 along c, and its principal values are 0.74, 0.79 and 0.80. The lowest lies 23° from the normal to a and b.", "The heat capacity is 1.23 MJ/(m³ K). In displacements as large as classical thermal motion's, the cubic forces are 33% of the harmonic ones. The strongest bonds set that figure, which says little of a loosely held atom. Over all the modes, most of which carry little heat, the phonons' widths are on average 13.3% of their frequencies, and would be 6.5% without four-phonon scattering. Four-phonon collisions make 30% of the scattering of those that carry the heat.", "Half of the heat is carried by phonons below 31 cm⁻¹, and nine tenths below 89, in a spectrum that reaches 191. Half is carried by free paths of over 8.9 nm, in modes that hold 1.2% of the heat capacity. Half is carried by phonons that are faster than 1.6 km/s, and half by those that live longer than 3.8 ps. These medians follow whichever modes still carry the heat, so more scattering can raise them.", "By frequency, in steps of 20 cm⁻¹ from zero, the shares of the heat are 27, 37, 11, 10, 9 and 2%, with 4% above 120. By branch, counted from the lowest at each wavevector, the first 6 carry 38, 21, 11, 3, 2 and 2%, and the other 18 together 24%.", "These are the 8 modes with the largest shares of the heat on this mesh of 1,377 wavevectors, each with its number of equivalent wavevectors, its frequency, speed and lifetime, and their joint share: branch 1 at q = (0, 1/17, 0), ×2, 7 cm⁻¹, 1.6 km/s, 110 ps, 2.0%; branch 1 at q = (0, 1/17, 1/9), ×4, 11 cm⁻¹, 1.7 km/s, 53 ps, 1.9%; branch 1 at q = (1/9, 1/17, 0), ×4, 10 cm⁻¹, 1.6 km/s, 56 ps, 1.9%; branch 2 at q = (0, 1/17, 1/9), ×4, 16 cm⁻¹, 3.4 km/s, 9.4 ps, 1.4%; branch 1 at q = (1/9, 0, −1/9), ×2, 9 cm⁻¹, 1.6 km/s, 66 ps, 1.4%; branch 2 at q = (1/9, 1/17, 0), ×4, 16 cm⁻¹, 3.4 km/s, 8.8 ps, 1.4%; branch 3 at q = (0, 0, 1/9), ×2, 17 cm⁻¹, 3.4 km/s, 13 ps, 1.2%; branch 2 at q = (1/9, 0, −1/9), ×2, 9 cm⁻¹, 1.6 km/s, 54 ps, 1.1%. The modes nearest Γ also stand for the longer waves that the mesh misses, so their shares, and those of the lowest frequencies, depend on the mesh. The four-phonon rates are sampled at random, so the lifetime and share of a mode that is scattered mostly that way can be far off.", "It would be 47% higher without four-phonon scattering, the same with one isotope of each element, and the same by relaxation times, which treat every collision as resisting the flow. Tunnelling between modes gives 33% of it, or 0.26 W/(m K), which is left out of the shares of the heat above. Our own correction for the longest sound waves, which phono3py's mesh samples poorly, gives 6% of the conductivity. In grains of 100 nm, whose walls scatter every phonon, it is 0.70 W/(m K), or 90% as much. That includes 0.26 W/(m K) of tunnelling, which was calculated again with the walls' scattering added to the modes' widths. Of the heat in those grains, tunnelling aside, half is carried below 35 cm⁻¹ and nine tenths below 92, and the lowest three branches carry 64%. With tunnelling, the conductivity within such a grain is 0.71 W/(m K) along a, 0.71 along b and 0.68 along c. Tunnelling isn't calculated again for the mean values without four-phonon scattering and with one isotope of each element, but is held at 0.26 W/(m K).", "By the fitted force constants, the lowest optical mode at Γ is 41 cm⁻¹, moving the atoms mostly along b, with 63% of its kinetic energy on Sn (48% on Sn1 and 15% on Sn2) and 28% on Te (18% on Te2 and 10% on Te1); and the lowest mode of the waves that double the cell, at q = (1/2, 0, 1/2), is 33 cm⁻¹, moving the atoms mostly along b, with 51% of its kinetic energy on Te (51% on Te2), 31% on Sn (31% on Sn2) and 18% on Sr. Under 40 cm⁻¹ the fit can be off by tens of cm⁻¹, and can hide a weak instability. A mode can be low because its atoms are heavy, so these shares needn't show which atom is held most loosely.", "At 600 K its phonons are strongly damped. Heat then also shifts their frequencies, which is left out, and can change the value by a third or more.", "A separate calculation of its harmonic spectrum, by frozen waves, found no imaginary mode at its own wavevectors."]}, "run_times": {"this_property": ["Drawing of randomly displaced supercells: 2 s on 4 vCPUs (AMD EPYC).", "r²SCAN+rVV10 single point, 128 runs: from 8 s (40 atoms, 4 k-points) to 23 s (40 atoms, 12 k-points) on 16 vCPUs, summing to 28 min.", "r²SCAN+rVV10 single point, 54 runs: from 19 s (32 atoms, 4 k-points) to 30 s (24 atoms, 2×2×2 k-mesh) on 4 vCPUs (AMD EPYC), summing to 21 min.", "r²SCAN DFPT permittivity and Born charges with their ground state (8 atoms, 100 k-points, further k-points of its own for the field's response): 61 s on 16 vCPUs (AMD EPYC).", "phono3py and FourPhonon, phonon Boltzmann transport with three-phonon scattering and randomly sampled four-phonon processes, after a fit of force constants to given forces (8 atoms, 1,377 three-phonon q-points): 5.6 min on 16 vCPUs (AMD EPYC).", "Together these used 11 vCPU-hours."]}}